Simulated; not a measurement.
{"series": "Monolayers with O as an adatom", "what_changes": "the host", "about": "These values are gathered from the members' own records, and the series may have further members that aren't given here. A pair of members is compared in the methods that have both. The methods disagree on it if two put it in opposite orders, each by more than any stated margin, and it's otherwise too close to tell if one is within that margin. Signs are counted likewise. A percentage is null where the mean size is within the margin. Agreement between methods doesn't show that they're right.", "quantities": [{"quantity": "the neutral defect's formation energy, with every element from its own phase, in eV", "methods_and_checks": ["Plane-wave DFT, of single defects or pairs in free-standing monolayers, in cells of 72 to 252 sites at Γ, with no spin–orbit coupling. Each charge's lowest shape and spin was searched for, and charged cells are corrected to a lone defect. HSE06, r²SCAN+rVV10 and rev-vdW-DF2 are relaxed on their own lattices. The screened hybrid, whose exact exchange follows the sheet's screening, is a single point on HSE06's structure. X_Y is X on a site of Y, v a vacancy, ad an adatom and i an interstitial. The levels missed their lab check, by about 15% of the gap against 12 that were measured on substrates, and ordered those no better than chance. HSE06's type of doping was right in 24 of 26 cases. No formation energy was checked against a measurement."], "members": [{"member": "O_ad in MoS₂", "HSE06": -0.34, "r²SCAN+rVV10": -0.57, "rev-vdW-DF2": -0.57}, {"member": "O_ad in WS₂", "HSE06": -0.19, "r²SCAN+rVV10": -0.42, "rev-vdW-DF2": -0.42}, {"member": "O_ad in WSe₂", "note": "At the charge 0 the same atoms were 0.5 eV lower as another defect, in HSE06, which isn't counted.", "HSE06": 0.67, "rev-vdW-DF2": 0.37}, {"member": "O_ad in MoSe₂", "note": "At the charge 0 the same atoms were 0.2 eV lower as another defect, in r²SCAN+rVV10, which isn't counted.", "HSE06": 0.54, "r²SCAN+rVV10": 0.31, "rev-vdW-DF2": 0.24}, {"member": "O_ad in MoTe₂", "note": "At the charge 0 the same atoms were 0.5 eV lower as another defect, in HSE06, which isn't counted.", "HSE06": 0.34, "r²SCAN+rVV10": 0.08, "rev-vdW-DF2": 0.02}, {"member": "O_ad in h-BN", "HSE06": 1.34, "r²SCAN+rVV10": 1.25, "rev-vdW-DF2": 1.13}, {"member": "O_ad in InSe", "note": "At the charge 0 the same atoms were 1.7 eV lower as another defect, in HSE06, which isn't counted.", "HSE06": 0.11, "r²SCAN+rVV10": -0.02, "rev-vdW-DF2": -0.19}, {"member": "O_ad in phosphorene", "HSE06": -1.99, "r²SCAN+rVV10": -2.23, "rev-vdW-DF2": -2.18}, {"member": "O_ad in HfS₂", "note": "At the charge 0 the same atoms were 1.1 eV lower as another defect, in HSE06, which isn't counted. The neutral bridging form probably wouldn't last. "}, {"member": "O_ad in ZrS₂", "note": "At the charge 0 the same atoms were 1.3 eV lower as another defect, in HSE06, which isn't counted.", "HSE06": -0.42, "r²SCAN+rVV10": -0.58, "rev-vdW-DF2": -0.7}, {"member": "O_ad in HfSe₂", "note": "At the charge 0 the same atoms were 1.2 eV lower as another defect, in HSE06, which isn't counted. The neutral bridging form wouldn't last. ", "HSE06": -0.63}, {"member": "O_ad in ZrSe₂", "note": "At the charge 0 the same atoms were 3.2 eV lower as another defect, in HSE06, which isn't counted.", "HSE06": 1.29, "rev-vdW-DF2": 0.82}, {"member": "O_ad in PtSe₂", "HSE06": -0.28, "r²SCAN+rVV10": -0.57, "rev-vdW-DF2": -0.66}, {"member": "O_ad in PtS₂", "HSE06": -0.73, "r²SCAN+rVV10": -0.98, "rev-vdW-DF2": -1.0}, {"member": "O_ad in SnS₂", "note": "At the charge 0 the same atoms were 0.1 eV lower as another defect, in r²SCAN+rVV10, which isn't counted.", "HSE06": -0.58, "r²SCAN+rVV10": -0.75, "rev-vdW-DF2": -0.88}, {"member": "O_ad in SnSe₂", "note": "At the charge 0 the same atoms were 0.1 eV lower as another defect, in HSE06, which isn't counted.", "HSE06": -0.52, "r²SCAN+rVV10": -0.72, "rev-vdW-DF2": -0.86}, {"member": "O_ad in PdSe₂", "HSE06": -0.06, "r²SCAN+rVV10": -0.36}, {"member": "O_ad in GaSe", "note": "At the charge 0 the same atoms were 2.3 eV lower as another defect, in HSE06, which isn't counted.", "HSE06": -0.02, "r²SCAN+rVV10": -0.15, "rev-vdW-DF2": -0.3}, {"member": "O_ad in GaS", "note": "At the charge 0 the same atoms were 2.3 eV lower as another defect, in HSE06, which isn't counted.", "HSE06": -0.06, "r²SCAN+rVV10": -0.16, "rev-vdW-DF2": -0.29}, {"member": "O_ad in GaTe", "note": "At the charge 0 the same atoms were 1.6 eV lower as another defect, in HSE06, which isn't counted.", "HSE06": -0.54, "r²SCAN+rVV10": -0.72, "rev-vdW-DF2": -0.82}, {"member": "O_ad in MoSi₂N₄", "note": "In HSE06 the neutral adatom has moved one of the sheet's atoms 1.3 Å off its site, so this isn't a plain adatom's value.", "HSE06": 1.49, "r²SCAN+rVV10": 0.82, "rev-vdW-DF2": 0.58}, {"member": "O_ad in WSi₂N₄", "note": "In HSE06 the neutral adatom has moved one of the sheet's atoms 1.3 Å off its site, so this isn't a plain adatom's value.", "HSE06": 1.1, "r²SCAN+rVV10": 0.46, "rev-vdW-DF2": 0.27}, {"member": "O_ad in SnO", "note": "At the charge 0 the adatom has sunk in and pushed the atom under it towards the other face, nearly as a split interstitial, so this isn't a plain adatom's value.", "HSE06": -1.03, "r²SCAN+rVV10": -1.18, "rev-vdW-DF2": -1.05}, {"member": "O_ad in SnS", "note": "In HSE06 the neutral adatom has moved one of the sheet's atoms 2.1 Å off its site, so this isn't a plain adatom's value.", "HSE06": -0.98, "r²SCAN+rVV10": -1.14, "rev-vdW-DF2": -0.9}, {"member": "O_ad in SnSe", "note": "In HSE06 the neutral adatom has moved one of the sheet's atoms 1.4 Å off its site, so this isn't a plain adatom's value. At the charge 0 the same atoms were 0.2 eV lower as another defect, in HSE06, which isn't counted. The defect bends or strains the whole cell, so its energies depend on the cell's size, and a substrate would change them.", "HSE06": -0.68, "r²SCAN+rVV10": -0.88, "rev-vdW-DF2": -0.66}, {"member": "O_ad in GeS", "note": "In HSE06 the neutral adatom has moved one of the sheet's atoms 1.6 Å off its site, so this isn't a plain adatom's value. At the charge 0 the same atoms were 0.1 eV lower as another defect, in r²SCAN+rVV10, which isn't counted. The defect bends or strains the whole cell, so its energies depend on the cell's size, and a substrate would change them.", "HSE06": -1.67, "r²SCAN+rVV10": -1.71, "rev-vdW-DF2": -1.3}, {"member": "O_ad in GeSe", "note": "In HSE06 the neutral adatom has moved one of the sheet's atoms 1.3 Å off its site, so this isn't a plain adatom's value. At the charge 0 the same atoms were 0.4 eV lower as another defect, in HSE06, which isn't counted.", "HSE06": -1.16, "r²SCAN+rVV10": -1.32, "rev-vdW-DF2": -0.95}, {"member": "O_ad in MoSSe on the S face", "HSE06": -0.34, "r²SCAN+rVV10": -0.57, "rev-vdW-DF2": -0.58}, {"member": "O_ad in MoSSe on the Se face", "HSE06": 0.57, "r²SCAN+rVV10": 0.33, "rev-vdW-DF2": 0.27}, {"member": "O_ad in WTe₂", "note": "At the charge 0 the same atoms were 0.9 eV lower as another defect, in HSE06, which isn't counted.", "HSE06": 0.32, "r²SCAN+rVV10": 0.07, "rev-vdW-DF2": 0.0}, {"member": "O_ad in PdS₂", "HSE06": -0.83, "r²SCAN+rVV10": -1.07, "rev-vdW-DF2": -1.07}, {"member": "O_ad in arsenene", "note": "The defect overlaps its images, so this value depends on the cell's size. In r²SCAN+rVV10 it moves by +0.12 eV from Γ to the zone's boundary. The defect bends or strains the whole cell, so its energies depend on the cell's size, and a substrate would change them.", "HSE06": -1.04, "r²SCAN+rVV10": -1.19, "rev-vdW-DF2": -1.3}, {"member": "O_ad in antimonene", "note": "The defect overlaps its images, so this value depends on the cell's size. In r²SCAN+rVV10 it moves by +0.18 eV from Γ to the zone's boundary. The defect bends or strains the whole cell, so its energies depend on the cell's size, and a substrate would change them.", "HSE06": -1.2, "r²SCAN+rVV10": -1.41, "rev-vdW-DF2": -1.48}, {"member": "O_ad in ZrNCl", "note": "At the charge 0 the same atoms were 1.9 eV lower as another defect, in HSE06, which isn't counted.", "HSE06": 1.53, "r²SCAN+rVV10": 1.37, "rev-vdW-DF2": 1.21}, {"member": "O_ad in TiS₃", "note": "At the charge 0 the same atoms were 0.4 eV lower as another defect, in HSE06, which isn't counted.", "HSE06": -0.17, "r²SCAN+rVV10": -0.41, "rev-vdW-DF2": -0.45}, {"member": "O_ad in BiOCl", "note": "At the charge 0 the same atoms were 1.6 eV lower as another defect, in HSE06, which isn't counted.", "HSE06": 2.47, "r²SCAN+rVV10": 2.39, "rev-vdW-DF2": 2.15}]}, {"quantity": "the (+1/0) level, in eV above the middle of each method's own gap"}, {"quantity": "the (0/-1) level, in eV above the middle of each method's own gap"}]}